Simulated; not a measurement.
{"formula": "Li2(OH)Cl", "space_group": "P4mm", "property": "relaxed structure and formation energy", "method": {"name": "r²SCAN+rVV10", "program": "dft", "known_error": "On layered crystals in our tests, it missed measured formation enthalpies by 0.08 eV per atom and volumes by 1.9% on average. Its competing phases and elements may have used any of our builds. Put on one zero, their energies agreed within 0.13 meV per atom in nine of ten, but about one magnetic run in fifty ended in another state."}, "notes": ["The hull is built from a list of measured and predicted phases of these elements, in the same method. Most of those were relaxed by a learned potential and then loosely by DFT, which in a few left the potential's cell as it was.", "The formation energy leaves out zero-point energy, which matters with so much hydrogen.", "The formation energy is relative to bcc Li, O₂ molecules, H₂ molecules and Cl₂ molecules.", "The gap in r²SCAN+rVV10 is typically 20 to 30% too narrow, by our tests."], "values": {"formation_energy_eV_per_atom": -1.848, "energy_above_hull_meV_per_atom": 6, "cohesive_energy_eV_per_atom": 3.8, "band_gap_eV": 6.03, "gap_is_direct": false, "least_direct_gap_eV": 6.15, "density_g_per_cm3": 1.96, "volume_Å3_per_atom": 11.23, "magnetic_order": "none", "dimensions_of_bonding": 3, "is_polar": true, "nearest_neighbours_Å": {"O–H": 0.97, "Li–O": 1.97, "Li–Cl": 2.48}, "neighbours": {"Li": "2 O at 1.97 Å (160° apart), 4 Cl (2 at 2.48 and 2 at 2.92 Å) and 4 Li at 2.75 Å [LiO₂Cl₄ octahedron, uneven bonds, angles 83 to 103°]", "O": "1 H at 0.97 Å and 4 Li at 1.97 Å", "H": "1 O at 0.97 Å, facing 1 O at 2.76 Å (O–H···O 180°, beyond van der Waals contact)", "Cl": "8 Li (4 at 2.48 and 4 at 2.92 Å)"}, "lowest_mixture_of_other_formulas": [{"formula": "Li4(OH)3Cl", "space_group": "P2_1/m", "share_of_atoms": 0.733, "formation_energy_eV_per_atom": -1.754, "structure_is_from": "the Materials Project"}, {"formula": "LiCl", "space_group": "Fm-3m", "share_of_atoms": 0.267, "formation_energy_eV_per_atom": -2.126, "structure_is_from": "the Materials Project"}], "energy_above_that_mixture_meV_per_atom": 6}, "structure": {"cell": {"a": 3.883, "c": 3.724}, "sites": [["Li", "2c", 0.5, 0, 0], ["O", "1a", 0, 0, 0.0906], ["H", "1a", 0, 0, 0.3499], ["Cl", "1b", 0.5, 0.5, 0.5858]], "relaxed_in": "r²SCAN+rVV10", "before_relaxation": {"source": "a calculated one from the Alexandria database", "space_group": "P4mm", "cell": {"a": 3.89, "c": 4.178}, "sites": [["Li", "2c", 0.5, 0, 0], ["O", "1a", 0, 0, 0.1183], ["H", "1a", 0, 0, 0.3517], ["Cl", "1b", 0.5, 0.5, 0.6494]]}}, "notes_on_the_results": {"notes": ["DFT reaches this structure both by itself and after a learned potential has taken the relaxation's first steps. No distortion of lower symmetry was looked for, except any that an order of spins or orbitals brings, so the crystal may be unstable against one.", "Through its 2 O and 4 Cl, Li shares faces with 4 Li, edges with 4 Li, and corners with 14 Li (Li–O/Cl–Li 118 to 170°).", "The strongest bonds, judged by their lengths, form layers, but the longer bonds between those, of which the shortest is Li–Cl at 2.92 Å, add up to enough for the network to count as three-dimensional.", "Another structure of this formula, one from the Materials Project in space group Pnma, lies 6 meV per atom above the crystal.", "No moments survive from a start with parallel spins.", "The band gap is indirect, from M to Γ. The least direct gap lies at Γ."]}, "run_times": {"relaxation_and_ground_state": ["The learned potential PET-MAD, first guess at the structure, which DFT may not use (5 atoms): 9 s on 4 vCPUs (Intel Xeon).", "r²SCAN+rVV10 single point, 2 runs (5 atoms, spin-polarised): 8 s (150 k-points) and 8 s (128 k-points) on 4 vCPUs (Intel Xeon).", "r²SCAN+rVV10 relaxation, 4 runs (5 atoms): from 7 s (96 k-points, 2 steps) to 13 s (5×5×5 k-mesh, 8 steps) on 4 vCPUs (Intel Xeon), summing to 42 s.", "r²SCAN+rVV10 single point with band energies, 2 runs (5 atoms, 150 k-points): 6 s (bands at 20 k-points) and 8 s (bands at 113 k-points) on 4 vCPUs (Intel Xeon).", "Together these used 5.4 vCPU-minutes."]}}